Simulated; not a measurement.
{"formula": "Ba2GaSbO6", "space_group": "Fm-3m", "property": "large polarons", "method": {"name": "r²SCAN, by Fröhlich's model and Feynman's solution of it, from the band masses, the Born charges and the vibrations at Γ", "program": "dft", "known_error": "In our tests on six simple semiconductors and halides, the electrons' coupling lay within 20% of the value that follows from measurements in five (listed by Devreese, arXiv:cond-mat/0004497) and was half of it in CuCl (whose measured phonon we took from memory), and holes, edges of d or f bands and compounds of Pb, Bi or Po weren't tested."}, "notes": ["Spin–orbit coupling is left out. Where an edge is made of the levels of Sb, other than s levels, it can change that carrier's mass severalfold, and the other values change with the mass.", "Masses are in electron masses, at the polar phonons' energy from each band edge, and α is the Fröhlich coupling. The model leaves out short-range forces, which can trap a carrier whatever its α.", "The remaining notes are on the crystal's structure and ground state.", "The gap in r²SCAN is typically 20 to 30% too narrow, by our tests."], "caution": "Some of these results are doubtful; see the notes after them.", "values": {"electron_frohlich_coupling": 1.04, "electron_polaron_binding_meV": 68, "electron_polaron_mass_m_e": 0.22, "hole_frohlich_coupling": 3.16, "hole_polaron_binding_meV": 212, "hole_polaron_mass_m_e": 3.7, "mean_longitudinal_polar_phonon_meV": 64}, "structure": {"cell": {"a": 8.059}, "sites": [["Ba", "8c", 0.25, 0.25, 0.25], ["Ga", "4a", 0, 0, 0], ["Sb", "4b", 0.5, 0.5, 0.5], ["O", "24e", 0.2513, 0, 0]], "relaxed_in": "r²SCAN", "starting_structure": "a calculated one from the Alexandria database"}, "ground_state": {"method": "r²SCAN", "program": "dft", "energy_above_hull_meV_per_atom": 0, "magnetic_order": "none"}, "notes_on_the_results": {"notes": ["ε∞ is 4.56 and ε₀ is 18.6, and 1/ε∞ − 1/ε₀, as a mean over directions, is 0.166. The longitudinal polar modes that screen most lie between 52 and 83 meV.", "Electrons, at Γ: the conductivity mass is 0.18, and α uses ⟨√m⟩² = 0.18. Summed over the polar modes, α is 1.04, and with a mean phonon of 64 meV the length √(ħ/2mω) is 18.1 Å. The polaron is bound by 67.6 meV, and its mass is 0.22.", "Holes, at Γ: the conductivity mass is 1.8, and α uses ⟨√m⟩² = 1.7, over 3 bands. Summed over the polar modes, α is 3.16, and with a mean phonon of 64 meV the length √(ħ/2mω) is 5.9 Å. The polaron is bound by 212 meV, and its mass is 3.7. The bands' mixing, which is left out, would make the polaron heavier. By direction and band, the masses run from about 0.73 to 15 or more, so one mass stands for them only roughly. So heavy a carrier, with so short a length, may really be a small polaron, which this model doesn't describe. At 0.78 Å⁻¹ from this edge the band is still within 0.05 eV of it, where even the heaviest fitted mass would put it 0.16 eV away. So the band is flatter along that way than the model takes it to be, or has another valley there, and these carriers' values are rough.", "With so narrow a calculated gap, ε∞ and a light band's mass can be far off, and the polarons' values with them."]}, "run_times": {"this_property": ["r²SCAN DFPT Γ-point phonons, permittivity and Born charges with their ground state (10 atoms, 6×6×6 k-mesh, further k-points of its own for the field's response): 28 s on 16 vCPUs (AMD EPYC).", "r²SCAN single point with band energies (10 atoms, 4×4×4 k-mesh, bands at 49 k-points): 10 s on 4 vCPUs (AMD EPYC).", "Together these used 8.1 vCPU-minutes."]}}